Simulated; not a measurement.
{"formula": "BaGa2Si2O8", "space_group": "C2/c", "property": "relaxed structure and formation energy", "method": {"name": "r²SCAN", "program": "dft", "known_error": "On oxides and halides in our tests, it missed measured formation enthalpies by 0.07 eV per atom and volumes by 1% on average. Its competing phases and elements may have used any of our builds. Put on one zero, their energies agreed within 0.13 meV per atom in nine of ten, but about one magnetic run in fifty ended in another state."}, "notes": ["A learned potential took the relaxation's first steps, and DFT finished it. No distortion of lower symmetry was looked for, except any that an order of spins or orbitals brings, so the crystal may be unstable against one.", "The hull is built from a list of measured and predicted phases of these elements, in the same method. Most of those were relaxed by a learned potential and then loosely by DFT, which in a few left the potential's cell as it was.", "A label such as Ga1 counts that element's sites, in the structure's order.", "The formation energy is relative to bcc Ba, α-Ga, diamond Si and O₂ molecules.", "A real form can lie above another if it is made at high pressure or temperature. DFT can also misrank two forms, as r²SCAN puts rutile above anatase, and hcp Co above bcc.", "The gap in r²SCAN is typically 20 to 30% too narrow, by our tests."], "caution": "Some of these results are doubtful; see the notes after them.", "values": {"formation_energy_eV_per_atom": -2.779, "energy_above_hull_meV_per_atom": 10, "cohesive_energy_eV_per_atom": 5.84, "band_gap_eV": 4.81, "gap_is_direct": false, "least_direct_gap_eV": 4.83, "density_g_per_cm3": 3.99, "volume_Å3_per_atom": 14.77, "magnetic_order": "none", "dimensions_of_bonding": 3, "is_polar": false, "nearest_neighbours_Å": {"Si–O": 1.61, "Ga–O": 1.8, "Ba–O": 2.63}, "neighbours": {"Ba": "9 O at 2.63 to 3.22 Å [1 more O at 3.54 Å]", "Ga1 and Ga2": "4 O at 1.80 to 1.84 Å [GaO₄, with angles of 97 to 116°]", "Si1 and Si2": "4 O at 1.61 to 1.64 Å [SiO₄ tetrahedron, angles 101 to 116°]", "O1, O2, O3 and O7": "1 Si at 1.62 to 1.63 Å, 1 Ga at 1.81 to 1.83 Å (Si–O–Ga 131 to 146°) and 1 Ba at 2.63 to 2.92 Å", "O4, O5 and O6": "1 Si at 1.61 to 1.63 Å, 1 Ga at 1.80 to 1.83 Å (Si–O–Ga 123 to 146°) and 1 Ba at 2.95 to 3.22 Å", "O8": "1 Si at 1.64 Å, 1 Ga at 1.84 Å (Si–O–Ga 137°) and 2 Ba at 2.81 and 2.87 Å"}, "shortest_distances_of_other_pairs_Å": {"Ga–Si": 3.03, "Ba–Si": 3.58, "Ba–Ga": 3.7, "Ga–Ga": 3.85}, "lowest_mixture_of_other_formulas": [{"formula": "BaSi2O5", "space_group": "Pnma", "share_of_atoms": 0.615, "formation_energy_eV_per_atom": -3.175, "structure_is_from": "the Materials Project"}, {"formula": "Ga2O3", "space_group": "C2/m", "share_of_atoms": 0.385, "formation_energy_eV_per_atom": -2.087, "structure_is_from": "the Materials Project"}], "energy_above_that_mixture_meV_per_atom": -23}, "measured": ["Measured at an unlisted temperature: a = 13.468 Å, b = 13.212 Å, c = 8.726 Å and β = 100.88° (Kroll et al., Acta Crystallographica B 34, 359, 1978; COD 2106371). The relaxed volume is 0.7% larger. In the measured cell, the relaxed fractional coordinates put every atom within 0.03 Å of its measured place.", "Measured: volume 14.71 Å³/atom (diffraction)."], "structure": {"cell": {"a": 13.497, "b": 13.243, "c": 8.75, "beta": 100.86}, "sites": [["Ba", "8f", 0.1861, 0.2499, 0.2157], ["Ga", "8f", 0.0762, 0.1239, 0.534], ["Ga", "8f", 0.1301, 0.434, 0.886], ["Si", "8f", 0.0766, 0.3621, 0.5204], ["Si", "8f", 0.1444, 0.0706, 0.9046], ["O", "8f", 0.0447, 0.3676, 0.9917], ["O", "8f", 0.0604, 0.1172, 0.9967], ["O", "8f", 0.1072, 0.2496, 0.4689], ["O", "8f", 0.1159, 0.4308, 0.3894], ["O", "8f", 0.1353, 0.051, 0.3984], ["O", "8f", 0.1376, 0.3838, 0.6951], ["O", "8f", 0.1425, 0.1187, 0.7341], ["O", "8f", 0.2499, 0.1159, 0.0043]], "relaxed_in": "r²SCAN", "before_relaxation": {"source": "a measured one from the Crystallography Open Database", "space_group": "C2/c", "cell": {"a": 13.468, "b": 13.212, "c": 8.726, "beta": 100.88}, "sites": [["Ba", "8f", 0.1848, 0.2497, 0.2153], ["Ga", "8f", 0.0763, 0.1245, 0.5335], ["Ga", "8f", 0.1311, 0.4343, 0.8858], ["Si", "8f", 0.0763, 0.3628, 0.5206], ["Si", "8f", 0.144, 0.0694, 0.9024], ["O", "8f", 0.0448, 0.3687, 0.9911], ["O", "8f", 0.0597, 0.1175, 0.9943], ["O", "8f", 0.1061, 0.2502, 0.4688], ["O", "8f", 0.1159, 0.4308, 0.3897], ["O", "8f", 0.1349, 0.0521, 0.398], ["O", "8f", 0.1383, 0.3838, 0.6954], ["O", "8f", 0.1434, 0.1179, 0.7317], ["O", "8f", 0.2499, 0.1159, 0.0041]]}}, "notes_on_the_results": {"notes": ["Through its 9 O, Ba shares edges with 1 Ba, 3 Ga and 3 Si, and corners with 3 Ga and 3 Si. Through its 4 O, Ga1 shares an edge with 1 Ba, and corners with 2 Ba and 4 Si. Through its 4 O, Ga2 shares edges with 2 Ba, and corners with 1 Ba and 4 Si. Through its 4 O, Si1 shares an edge with 1 Ba, and corners with 2 Ba and 4 Ga. Through its 4 O, Si2 shares edges with 2 Ba, and corners with 1 Ba and 4 Ga.", "The crystal lies 10 meV per atom above another structure of this formula, one built by analogy with a form of BaAl₂Si₂O₈, in space group P2_1/c. That structure has a formation energy of −2.789 eV per atom and 14.8 Å³ per atom, and is listed with 52 atoms in its primitive cell. On its own mesh of k-points, that structure's gap is 4.9 eV in r²SCAN.", "The relaxed crystal is itself among the listed phases, one from the Materials Project, and the Materials Project or the COD lists a sample in its space group.", "No moments survive from a start with parallel spins.", "The band gap is indirect, from the zone-boundary point k = (1, 0, 0) to Γ. The least direct gap lies at Γ. Here k is in the reciprocal axes of the conventional cell."]}, "run_times": {"relaxation_and_ground_state": ["The learned potential PET-MAD, first guess at the structure, which DFT may not use (52 atoms): 23 s on 4 vCPUs (AMD EPYC).", "r²SCAN single point, 2 runs (52 atoms): 25 s (18 k-points, spin-polarised) and 25 s (60 k-points) on 16 vCPUs.", "r²SCAN relaxation (52 atoms, 18 k-points, 5 steps): 21 s on 16 vCPUs (Intel Xeon).", "r²SCAN single point with band energies, 2 runs (52 atoms, 18 k-points): 28 s (bands at 19 k-points) and 48 s (bands at 58 k-points) on 16 vCPUs.", "Together these used 41 vCPU-minutes."]}}